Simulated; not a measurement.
{"formula": "Na2Zn2Si2O7", "space_group": "Ama2", "property": "Seebeck coefficient against doping and temperature", "of": {"carriers": "holes"}, "method": {"name": "Boltzmann equation at a constant relaxation time, on HSE06's bands with spin–orbit coupling, as our own script fitted them to its levels and r²SCAN's", "program": "The DFT code and BoltzTraP2 26.3.1", "known_error": "In our only tests with gaps over 1 eV in r²SCAN, on three oxides and TiCoSb, whose gaps reach 2.2 eV, it fell short of all 14 measured coefficients, typically by a third. Our checks add no k-points between the lines that a note describes, so a value can occasionally be off by several times what they show, above all where many bands cross near an edge, as in a supercell."}, "notes": ["Each mass is that of one parabolic band with as many holes and the same conductivity or Seebeck coefficient.", "The values without an axis are for grains of all orientations side by side.", "While one sign of carrier conducts, the coefficient depends on how the relaxation time changes with energy, and not on its length. The second set of values has scattering in proportion to the density of states, which in doped crystals missed measurements by more, nearly always falling short, and sometimes had the wrong sign.", "Doping only moves the Fermi level in the static crystal's bands, which is crude at 10²¹ per cm³. Phonon drag and polarons are left out, and whether the crystal can be so doped or so heated isn't calculated.", "The remaining notes are on the crystal's structure and ground state.", "The gap in r²SCAN is typically 20 to 30% too narrow, by our tests."], "caution": "Some of these results are doubtful; see the notes after them.", "values": {"net_doping_per_cm3": [1e+18, 1e+19, 1e+20, 1e+21], "seebeck_coefficient_microvolt_per_K": {"300 K": [748, 550, 353, 164], "600 K": [807, 609, 410, 212], "900 K": [836, 637, 439, 240]}, "seebeck_coefficient_with_scattering_by_density_of_states_microvolt_per_K": {"300 K": [706, 508, 314, 150], "600 K": [788, 590, 392, 196], "900 K": [816, 617, 419, 219]}, "seebeck_coefficient_by_axis_microvolt_per_K": {"a": {"300 K": [689, 491, 294, 118], "600 K": [783, 585, 387, 198], "900 K": [null, null, null, null]}, "b": {"300 K": [752, 554, 357, 168], "600 K": [816, 618, 420, 222], "900 K": [848, 650, 452, 253]}, "c": {"300 K": [754, 556, 359, 166], "600 K": [806, 608, 409, 209], "900 K": [831, 633, 434, 235]}}, "conductivity_over_relaxation_time_1e18_per_ohm_m_s": {"300 K": [0.006, 0.06, 0.59, 5.5], "600 K": [0.0049, 0.049, 0.49, 4.7], "900 K": [0.004, 0.04, 0.4, 3.8]}, "conductivity_over_relaxation_time_by_axis_1e18_per_ohm_m_s": {"a": {"300 K": [0.0016, 0.015, 0.15, 1.0], "600 K": [0.0009, 0.009, 0.089, 0.78], "900 K": [null, null, null, null]}, "b": {"300 K": [0.0042, 0.042, 0.42, 3.9], "600 K": [0.0036, 0.036, 0.36, 3.5], "900 K": [0.0031, 0.031, 0.31, 3.0]}, "c": {"300 K": [0.012, 0.12, 1.2, 12], "600 K": [0.01, 0.1, 1.0, 9.7], "900 K": [0.0081, 0.081, 0.81, 7.7]}}, "fermi_level_below_the_valence_band_top_eV": {"300 K": [-0.16, -0.1, -0.04, 0.03], "600 K": [-0.38, -0.26, -0.14, -0.01], "900 K": [-0.61, -0.43, -0.25, -0.07]}, "conductivity_mass_in_electron_masses": {"300 K": [4.7, 4.7, 4.8, 5.1], "600 K": [5.8, 5.8, 5.8, 6.1], "900 K": [7.1, 7.1, 7.1, 7.4]}, "seebeck_mass_in_electron_masses": {"300 K": [7.2, 7.2, 7.2, 6.9], "600 K": [5.7, 5.7, 5.6, 5.3], "900 K": [4.7, 4.7, 4.7, 4.5]}, "highest_power_factor_over_relaxation_time_1e10_W_per_m_K2_s": {"300 K": 15, "600 K": 21, "900 K": 22}, "doping_at_that_power_factor_per_cm3": {"300 K": 9e+20, "600 K": 1e+21, "900 K": 1e+21}, "seebeck_coefficient_at_that_power_factor_microvolt_per_K": {"300 K": 170, "600 K": 212, "900 K": 240}, "gap_of_these_bands_eV": 5.31}, "structure": {"cell": {"a": 13.634, "b": 9.2, "c": 5.089}, "sites": [["Na", "4a", 0, 0, 0], ["Na", "4b", 0.25, 0.0361, 0.0139], ["Zn", "8c", 0.0801, 0.2141, 0.5474], ["Si", "8c", 0.1403, 0.3787, 0.0407], ["O", "4b", 0.25, 0.312, 0.1173], ["O", "8c", 0.0625, 0.2636, 0.1735], ["O", "8c", 0.1271, 0.3875, 0.7266], ["O", "8c", 0.1285, 0.036, 0.6785]], "relaxed_in": "r²SCAN", "starting_structure": "a calculated one from the Materials Project"}, "ground_state": {"method": "r²SCAN", "program": "dft", "energy_above_hull_meV_per_atom": 0, "magnetic_order": "none"}, "notes_on_the_results": {"notes": ["The bands are r²SCAN's, corrected by a fit to HSE06's own levels at 36 k-points. Near the edges the fit misses a point that is left out of it by about 3 meV, on average.", "The bands have a gap of 5.31 eV, against a gap of 4.07 eV in r²SCAN with spin–orbit coupling.", "The sums count the calculated bands' states within 1.2 eV of the band edges, with BoltzTraP2's limit on the Fermi function's argument (fd._FD_XMAX) set to 60. For the second set, our script finds the mean squared velocity at each energy in bins of 0.005 meV, on up to eight randomly shifted k-meshes.", "BoltzTraP2 interpolated the bands from 558 k-points that symmetry leaves distinct, and misses further points near the edges by about 1 meV. The crystal's lattice planes lie up to 13.6 Å apart, so each k-point near a band edge was put on a line of 16 across the zone, at right angles to those planes. As a check, the sums were repeated with lines of half as many, and with a Fourier series that is smoother from one line to the next, each time with other random shifts. That changes the given tables of Seebeck coefficients and conductivities by 5% or less, with a coefficient's size taken as at least 86 μV/K and at most 500. Any that it changes by over 5%, or doesn't give, is null, as is an axis's coefficient wherever its conductivity is. So is any mass or power factor that rests on one, or itself changes by over 10%, or whose best doping isn't settled.", "The highest power factor is sought among the dopings of 10¹⁷ to 10²¹ per cm³ that give the coefficient the carriers' own sign, and leave the Fermi level within 0.5 eV of the gap. At 600 and 900 K it is still rising at one of those limits."]}, "run_times": {"this_property": ["r²SCAN+SOC single point with band energies, 6 runs (26 atoms, 30 k-points): from 27 s (bands at 32 k-points) to 80 s (bands at 52 k-points) on 16 vCPUs, summing to 5.4 min.", "Gaussian-process model of a hybrid's correction to the bands, 3 runs: 1 to 2 s each on 4 vCPUs (Intel Xeon), summing to 5 s.", "HSE06+SOC single point with band energies, 3 runs (26 atoms, 12 k-points, light settings): from 82 s to 4.4 min (both of those: bands at 9 k-points) on 32 vCPUs, summing to 9.5 min.", "r²SCAN+SOC single point with band energies, 5 runs (26 atoms, 30 k-points): from 72 s to 11 min (both of those: bands at 83 k-points) on 16 vCPUs (Intel Xeon), summing to 22 min.", "BoltzTraP2, band interpolation and Boltzmann transport, 3 runs (26 atoms, 36 bands): from 39 s (304 irreducible k-points) to 53 s (558 irreducible k-points) on 4 vCPUs (AMD EPYC), summing to 2.2 min.", "Together these used 13 vCPU-hours."]}}